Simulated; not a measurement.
{"material": "amorphous Al₆₄Sr₂₂Hf₇Si₇ oxide", "nominal_atomic_percent": {"Al": 26.02, "Hf": 2.85, "O": 59.35, "Si": 2.85, "Sr": 8.94}, "how_its_cells_were_made": "The learned potential PET-MAD-S 1.6 cooled 6 melts of about 100 atoms (starting temperature 3500 to 4000 K) at 76 to 88 K/ps, with its pressure corrected to DFT's, to 45% of their starting temperature, and then to 300 K in a few ps. VASP, in r²SCAN+rVV10 without spin, then relaxed each glass's atoms and volume at 0 K. Springs kept the hot anions from pairing. So fast a quench leaves more disorder than a real glass has, and the composition may really crystallise or unmix.", "cell": "Number 6 of 6. One cell's values scatter about the glass's.", "atoms_in_the_cell": {"Al": 26, "Hf": 3, "O": 60, "Si": 3, "Sr": 9}, "structure": {"method": "A learned potential's quench, last relaxed in r²SCAN+rVV10 by our DFT code.", "cubic_cell_side_angstrom": 11.003, "positions_angstrom": {"Al": [[0.46, 6.66, 8.7], [10.17, 8.58, 6.26], [2.17, 3.25, 9.81], [3.47, 7.42, 4.02], [5.21, 2.61, 7.02], [4.62, 9.31, 0.46], [9.22, 1.77, 10.51], [0.94, 1.14, 4.26], [6.83, 10.98, 10.42], [9.06, 9.54, 8.85], [4.69, 4.62, 9.25], [1.09, 0.62, 10.05], [5.71, 7.27, 2.32], [7.1, 0.43, 7.48], [2.24, 7.94, 6.51], [10.27, 4.25, 10.02], [3.62, 10.68, 3.31], [1.77, 10.04, 1.68], [3.48, 4.95, 3.15], [0.08, 8.72, 0.1], [3.72, 7.53, 8.7], [7.45, 3.62, 8.56], [2.4, 1.52, 7.33], [4.92, 2.73, 4.07], [6.88, 4.89, 2.63], [7.75, 7.37, 4.49]], "Hf": [[4.07, 10.49, 8.5], [9.5, 5.53, 6.74], [0.92, 3.38, 1.47]], "O": [[4.48, 4.12, 7.54], [5.91, 2.8, 5.47], [6.47, 6.03, 1.39], [9.31, 5.51, 10.83], [3.26, 6.82, 5.65], [1.8, 1.93, 0.01], [10.21, 2.93, 0.4], [7.79, 4.75, 7.26], [6.4, 9.51, 0.32], [1.79, 10.97, 3.21], [7.85, 1.06, 0.32], [10.47, 4.21, 5.71], [3.6, 3.88, 4.51], [9.49, 9.12, 10.52], [0.79, 8.59, 1.76], [3.85, 3.36, 10.06], [4.13, 1.23, 7.25], [9.33, 7.02, 5.33], [8.51, 4.41, 2.13], [9.19, 9.38, 4.84], [1.69, 2.88, 8.16], [1.07, 4.43, 10.49], [3.55, 10.4, 1.47], [4.76, 6.26, 3.48], [5.93, 10.04, 7.41], [10.45, 0.87, 9.63], [7.78, 8.37, 8.34], [2.15, 0.31, 8.63], [9.24, 7.08, 1.99], [7.32, 5.64, 4.19], [4.39, 7.88, 1.38], [6.64, 2.1, 7.96], [1.1, 10.24, 0.07], [3.87, 8.95, 9.89], [3.3, 8.96, 7.46], [6.4, 4.49, 9.61], [10.36, 0.75, 4.93], [10.03, 9.91, 7.46], [5.15, 0.36, 10.0], [8.15, 0.59, 6.13], [5.4, 7.42, 8.04], [3.69, 9.11, 4.0], [6.77, 7.86, 5.91], [0.83, 8.39, 5.63], [3.96, 6.12, 9.73], [2.06, 6.82, 7.94], [5.7, 3.58, 2.73], [10.29, 7.32, 7.59], [8.28, 0.5, 3.44], [4.39, 1.2, 3.44], [2.84, 4.07, 1.76], [2.32, 6.33, 3.19], [1.67, 1.56, 5.79], [7.89, 10.92, 8.97], [6.88, 8.22, 3.2], [0.74, 7.41, 10.22], [10.66, 5.07, 8.45], [0.52, 2.43, 3.14], [10.99, 5.13, 1.93], [8.98, 3.06, 9.23]], "Si": [[9.45, 5.57, 1.46], [8.92, 10.97, 4.8], [6.48, 8.42, 7.37]], "Sr": [[2.43, 6.41, 0.63], [5.57, 5.58, 5.88], [8.33, 9.59, 1.92], [4.56, 2.13, 0.94], [9.11, 2.91, 3.91], [0.1, 7.15, 3.56], [7.16, 6.76, 10.24], [2.0, 4.52, 6.26], [10.31, 1.49, 7.28]]}}, "density": {"method": "The volume that VASP's r²SCAN+rVV10 gave after the learned potential's quench.", "known_error": "It was 4% from the measured density (root mean square) in 45 oxide glasses and dense films.", "g_per_cm3": 3.83}, "thermal_conductivity": {"method": "Calculated by the harmonic theory of Allen and Feldman, in r²SCAN+rVV10 without spin, by our plane-wave PAW DFT code. That relaxed the cell's atoms again at its volume, to 0.003 eV/Å, and found its force constants by perturbation theory, at 500 eV and Γ. They were interpolated to 4×4×4 wavevectors, with the long-ranged forces of the Born charges. A mode's diffusivity sums its couplings to the others by the heat flux, and we gave that sum's delta function a Gaussian's standard deviation of 1.3 meV, which is four spacings of the lower half of the modes. The modes have Bose–Einstein statistics, and the structure is frozen at every temperature. Anharmonicity, the long free paths of sound waves, any electrons' heat and a film's interfaces are left out.", "known_error": "It usually reads low, and it failed its check on films. For about 55 bulk oxide glasses at room temperature, it gave a median 0.8 of the measured value, and 0.65 to 1.1 for eight in ten. About a quarter of those were measured as diffusivities, which we multiplied by our own heat capacities. For 19 oxide and nitride films the median was 0.8 too, but that range was 0.5 to 1.6, and it predicted the changes between one laboratory's films no better than assuming none. In–Zn and In–Ga–Zn oxides read 0.45 to 0.75, and no oxide of Hf or Zr could be checked. Other temperatures are nearly unchecked, and the cold values can be much lower still, as Si₃N₄'s was at 100 K.", "at_300_k_w_per_m_k": 0.857, "along_x_y_and_z_at_300_k_w_per_m_k": [0.915, 0.812, 0.845], "by_temperature_w_per_m_k": {"100 K": 0.414, "150 K": 0.582, "200 K": 0.703, "250 K": 0.792, "300 K": 0.857, "400 K": 0.943, "500 K": 0.993, "600 K": 1.02}}, "dielectric_response": {"method": "Perturbation theory in r²SCAN+rVV10 by our DFT code, on a shifted 2×2×2 mesh, with the ions' part from the harmonic modes at Γ. One soft mode can dominate that part in a cell.", "known_error": "These weren't themselves checked against measurements. In 356 oxide cells both constants were a median 2% above those of a method in VASP, whose static constant erred by about 25% against measured oxides. That one was 1.6 to 1.8 times too high for five of nine films with much La or Zr, and only 0.4 to 0.6 of the four highest measured constants, those of Nb₂O₅, SrTa₂O₆, LaLuO₃ and a bismuth borate.", "electronic_dielectric_constant": 2.83, "static_dielectric_constant": 9.73, "mean_born_charges_e": {"Al": 2.63, "Hf": 4.19, "O": -1.87, "Si": 3.05, "Sr": 2.46}}, "run_times": ["r²SCAN+rVV10 relaxation, perturbation theory with a field and Allen–Feldman sums in our DFT code (101 atoms): 439 s on 16 vCPUs (AMD EPYC)."]}